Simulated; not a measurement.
{"formula": "C18H15Cl3O2", "space_group": "P-1", "property": "Bader charges", "method": {"name": "r²SCAN+rVV10, with Bader's analysis of the density", "program": "our DFT code", "known_error": "In our tests on over 100 crystals, our DFT code's and VASP's mean charges of an element differed by 0.01 e in the median, and by about 0.3 e at most, in perchlorates, where our DFT code's match a calculation with all the electrons."}, "notes": ["Sites are numbered by element in the order of the structure's list, and are given only where an element's atoms differ by 0.05 e or more.", "A Bader charge is not an oxidation state: in a salt it's usually smaller, and in an alloy it also counts how the atoms share the space.", "Our own script averages the atoms' charges, and gives any maximum of the density on a bond between two like atoms of a non-metal or metalloid to those atoms.", "The remaining notes are on the crystal's structure and ground state.", "In a crystal of molecules, the gap in r²SCAN+rVV10 was typically 35 to 45% narrower than by G₀W₀ in our tests."], "caution": "The crystal's structure or ground state is in some doubt; see the notes after the results.", "values": {"mean_charges_e": {"C": 0.1, "H": 0.13, "O": -1.19, "Cl": -0.43}, "charges_of_unlike_sites_e": {"C1": -0.03, "C2": -0.01, "C3": -0.02, "C4": -0.03, "C5": -0.03, "C6": 0.01, "C7": 0.19, "C8": 0.49, "C9": 0.07, "C10": -0.03, "C11": 0.49, "C12": 0.72, "C13": -0.04, "C14": 0.01, "C15": 0.05, "C16": -0.05, "C17": -0.04, "C18": -0.02, "H1": 0.05, "H2": 0.07, "H3": 0.07, "H4": 0.07, "H5": 0.08, "H6": 0.12, "H7": 0.14, "H8": 0.07, "H9": 0.07, "H10": 0.17, "H11": 0.13, "H12": 0.61, "H13": 0.1, "H14": 0.06, "H15": 0.1, "Cl1": -0.25, "Cl2": -0.28, "Cl3": -0.75}, "mean_basin_volumes_Å3": {"C": 10.5, "H": 5.9, "O": 14.3, "Cl": 32.8}}, "structure": {"cell": {"a": 8.997, "b": 11.237, "c": 10.511, "alpha": 116.5, "beta": 113.02, "gamma": 97.51}, "sites": [["C", "2i", 0.0323, 0.3731, 0.3216], ["C", "2i", 0.0507, 0.2911, 0.3903], ["C", "2i", 0.0861, 0.3513, 0.2083], ["C", "2i", 0.1198, 0.1866, 0.3444], ["C", "2i", 0.1559, 0.2475, 0.1618], ["C", "2i", 0.1719, 0.1629, 0.2283], ["C", "2i", 0.2402, 0.3245, 0.8159], ["C", "2i", 0.2393, 0.0504, 0.1749], ["C", "2i", 0.2767, 0.0066, 0.051], ["C", "2i", 0.295, 0.8862, 0.4555], ["C", "2i", 0.3184, 0.8764, 0.2244], ["C", "2i", 0.3338, 0.8914, 0.0096], ["C", "2i", 0.3104, 0.8351, 0.5562], ["C", "2i", 0.3369, 0.8243, 0.3317], ["C", "2i", 0.3533, 0.8257, 0.0988], ["C", "2i", 0.3677, 0.722, 0.5353], ["C", "2i", 0.3968, 0.7117, 0.3128], ["C", "2i", 0.4121, 0.6614, 0.4141], ["H", "2i", 0.0088, 0.3077, 0.4786], ["H", "2i", 0.0259, 0.5476, 0.6458], ["H", "2i", 0.0748, 0.416, 0.1562], ["H", "2i", 0.1327, 0.1225, 0.3974], ["H", "2i", 0.2006, 0.2351, 0.0764], ["H", "2i", 0.2603, 0.0574, 0.9828], ["H", "2i", 0.2467, 0.3427, 0.7249], ["H", "2i", 0.2502, 0.9739, 0.4727], ["H", "2i", 0.279, 0.884, 0.6525], ["H", "2i", 0.3655, 0.3702, 0.9273], ["H", "2i", 0.395, 0.7359, 0.0663], ["H", "2i", 0.3967, 0.759, 0.864], ["H", "2i", 0.379, 0.6807, 0.613], ["H", "2i", 0.4301, 0.6612, 0.2182], ["H", "2i", 0.4581, 0.574, 0.3969], ["O", "2i", 0.2608, 0.9855, 0.2586], ["O", "2i", 0.3665, 0.8494, 0.8894], ["Cl", "2i", 0.1024, 0.4056, 0.8752], ["Cl", "2i", 0.1608, 0.1358, 0.7285], ["Cl", "2i", 0.4424, 0.5934, 0.812]], "relaxed_in": "r²SCAN+rVV10", "starting_structure": "a measured one from the Crystallography Open Database"}, "ground_state": {"method": "r²SCAN+rVV10", "program": "our DFT code", "energy_above_hull_meV_per_atom": 191, "magnetic_order": "none"}, "notes_on_the_results": {"notes": ["The remaining notes are on the crystal's structure and ground state.", "Its volume ends 9% smaller and its cell's a ends 10% shorter than in the measured structure from which it began. The calculation leaves out thermal and zero-point expansion."]}, "run_times": {"this_property": ["Our DFT code, r²SCAN+rVV10 single point with Bader charges (76 atoms, 64 k-points): 62 s on 16 vCPUs (Intel Xeon)."]}}